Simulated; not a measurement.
{"formula": "Ca2Ir2In", "space_group": "Immm", "property": "surface energy and work function", "of": {"face": "(0 1 1)", "termination": "half a plane of In, with CaIr at 1.42 Å beneath it as cut"}, "method": {"name": "r²SCAN on a slab", "program": "dft", "known_error": "In our r²SCAN tests, work functions were 0.2 eV too low on average and up to 0.7 (37 faces of 16 crystals), and five elements' mean surface energies within 21% of measurement; compounds' are untested."}, "notes": ["The surface stress is rough: in our test on one face of a metal, it went from 0.8 to 1.9 N/m with the mesh and the thickness.", "The cut leaves half of one plane on each side, and a face that ends in a whole plane can have very different values.", "The cut breaks 17.7 Ca–In (3.37 to 3.43 Å), 8.9 Ca–Ca (3.71 Å), 8.9 Ca–Ir (3.09 Å) and 8.9 Ir–In (2.72 Å) bonds per nm², for the two new faces together.", "The slab is bare and stoichiometric. A learned potential (PET-OMat) chose its cut and starting positions, from which r²SCAN relaxed it. A reconstruction may have been missed, and no other thickness was tried.", "The values leave out spin–orbit coupling."], "structure": {"cell": {"a": 4.286, "b": 5.849, "c": 8.771}, "sites": [["Ca", "4i", 0, 0, 0.296], ["Ir", "4g", 0, 0.2867, 0], ["In", "2b", 0, 0.5, 0.5]], "relaxed_in": "r²SCAN", "starting_structure": "a calculated one from the Alexandria database", "slab": {"atoms": 30, "thickness_A": 14.6, "surface_cell": {"a": 4.29, "b": 10.54, "gamma": 90.0}}}, "values": {"surface_energy_J_per_m2": 1.22, "work_function_eV": 3.56, "tensile_surface_stress_averaged_over_directions_N_per_m": 0.7, "outer_atoms_move_out_from_slab_middle_A": {"In": -0.06}}, "ground_state": {"method": "r²SCAN", "program": "dft", "energy_above_hull_meV_per_atom": 12, "magnetic_order": "none"}, "notes_on_the_results": {"notes": ["Another cut of this face gives 1.24 J/m², as the mean of its two sides.", "The remaining notes are on the crystal's structure and ground state.", "Spin–orbit coupling takes the ground state's density of states at the Fermi level from 0.36 to 0.49 per eV per atom."]}, "run_times": {"this_property": ["The learned potential PET-OMat, first guess at the structure, which DFT may not use (5 atoms): 11 s on 4 vCPUs (AMD EPYC).", "The learned potential PET-OMat, screening and relaxations of candidate slabs, 3 runs (at most 112 atoms): from 32 s (1 face) to 1.8 min (12 faces) on 16 vCPUs, summing to 2.9 min.", "r²SCAN relaxation in a fixed cell, 5 runs (cell with vacuum): from 17 s (20 atoms, 63 k-points, 4 steps) to 2.2 min (40 atoms, 28 k-points, 6 steps) on 16 vCPUs, summing to 4.3 min.", "r²SCAN single point, 8 runs: from 19 s (20 atoms, 130 k-points, cell with vacuum) to 1.7 min (40 atoms, 60 k-points, cell with vacuum) on 16 vCPUs, summing to 6.0 min.", "r²SCAN single point, 2 runs (5 atoms): 39 s (1,700 k-points) and 84 s (1,950 k-points) on 4 vCPUs (Intel Xeon).", "Together these used 3.7 vCPU-hours.", "These runs were for 5 cuts of its faces together."]}}